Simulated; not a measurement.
{"formula": "Y2NiRuZn", "space_group": "Imm2", "property": "Mössbauer parameters", "of": {"nucleus": "99Ru"}, "method": {"name": "r²SCAN", "program": "dft", "known_error": "In our tests its isomer shifts missed 11 measured ones by 0.06 mm/s on average, of a range of 1.9."}, "notes": ["The parameters are for atoms at rest. Velocities are for the γ ray of 89.4 keV. The coupling is eQVzz, for the excited level's tabulated quadrupole moment Q of +231 mb (Stone, IAEA, INDC(NDS)-0833, 2021).", "The isomer shift is against Ru metal, from the density at the nucleus by a straight line that is fitted to the measured shifts of 11 sites. Four of those are complex ions, which we calculated in salts of our own choice. We haven't compared this nucleus's calculated couplings with measured ones."], "values": {"sites": {"Ru": {"isomer_shift_mm_per_s": 0.06, "quadrupole_coupling_mm_per_s": -0.83, "Vzz_1e21_V_per_m2": -10.7, "asymmetry": 0.49, "Vzz_axis": "along c (towards a neighbouring Ni)"}}}, "structure": {"cell": {"a": 4.118, "b": 8.27, "c": 5.604}, "sites": [["Y", "4d", 0, 0.2938, 0], ["Ni", "2a", 0, 0, 0.2585], ["Ru", "2a", 0, 0, 0.7038], ["Zn", "2b", 0, 0.5, 0.494]], "relaxed_in": "r²SCAN", "starting_structure": "a calculated one from the Open Quantum Materials Database"}, "ground_state": {"method": "r²SCAN", "program": "dft", "energy_above_hull_meV_per_atom": 0, "magnetic_order": "none"}, "notes_on_the_results": {"notes": ["By Löwdin's projections, Ru's d orbitals hold 7.72 electrons, and dxy + dx²−y² − (dxz + dyz)/2 − dz² is +0.12, with z along the axis of Vzz. These counts move charge from anions to cations, so they compare only between sites with like neighbours, and to about 0.03 electron. A positive imbalance makes Vzz more positive, but uneven p orbitals, which aren't counted, often outweigh it."]}, "run_times": {"this_property": ["r²SCAN single point with electric field gradients (5 atoms, 4,000 k-points): 28 s on 16 vCPUs (AMD EPYC).", "r²SCAN single point with electric field gradients (5 atoms, 2,048 k-points): 55 s on 4 vCPUs (AMD EPYC).", "r²SCAN single point (5 atoms, 864 k-points): 33 s on 4 vCPUs (AMD EPYC).", "Together these used 13 vCPU-minutes."]}}